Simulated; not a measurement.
{"formula": "Sr2Ni2In3", "space_group": "C2/m", "property": "orbital make-up of the electronic states", "method": {"name": "r²SCAN, with Löwdin's projections of the states", "program": "our DFT code", "known_error": "In our tests on 61 crystals, our DFT code and VASP agreed within 0.05 eV on a centre and 1 point on a share nine times in ten, but another choice of orbitals often changes a share by 10 to 60% of itself, and typically moves a centre by 0.1 eV, or by 0.3 for an early metal's d and 0.7 for a metal's p."}, "notes": ["Our DFT code projects the states on free atoms' orbitals, made orthogonal by Löwdin's method, and our own script averages over energy, so counts and shares are approximate.", "A shell's centre is the mean energy of the middle 80% of its filled states, over all its element's atoms, and its marks are the means around their 10% and 90% points. Its count includes its share of the bonds, so a formally empty shell has one too.", "Energies are from the Fermi level, and states are counted down to −12 eV, or −17 for In 5s and In 5p. A shell may have gaps between its marks, so its centre is a mean and needn't be a level. Weight in a distant band can pull a mark far out, and the centre too.", "Densities of states are of both spins, and are converged to about 5%, except beside narrow peaks and in dips. Those at the Fermi level are averaged over about 0.1 eV, so beside a steep edge they take in its tail.", "The rest of the states lies in shells that aren't named, such as most elements' outer s, or in no orbital, as between the atoms. Most metals' empty p shells aren't projected on, so their neighbours' counts and shares take in part of that weight.", "The empty d shell of Sr is projected on for the shares, and not for the counts.", "The d shell of Sr is wide enough to take in part of the neighbours' states, so its weight at the Fermi level can be too high.", "These states are calculated without spin–orbit coupling, which would split In 5p."], "values": {"filled_shells": {"Ni 3d": {"electrons_per_atom": 9.0, "centre_eV": -1.46, "lower_mark_eV": -2.3, "upper_mark_eV": -0.8}, "In 5s": {"electrons_per_atom": 1.3, "centre_eV": -5.68, "lower_mark_eV": -8.1, "upper_mark_eV": -2.0}, "In 5p": {"electrons_per_atom": 2.6, "centre_eV": -2.49, "lower_mark_eV": -6.0, "upper_mark_eV": -0.4}}, "states_at_the_fermi_level_per_eV_per_atom": 0.47, "mean_states_per_eV_per_atom_in_ranges_from_the_fermi_level": {"−1.5 to 0 eV": 1.35, "−0.3 to 0 eV": 0.6, "0 to 0.3 eV": 0.43, "0 to 1.5 eV": 0.5}, "shares_at_the_fermi_level_percent": {"In 5p": 36, "Ni 3d": 31, "Sr 4d": 21, "In 5s": 3, "the rest": 9}, "states_at_the_fermi_level_per_eV_per_atom_of_its_element": {"Sr 4d": 0.35, "Ni 3d": 0.5, "In 5s": 0.037, "In 5p": 0.39}}, "structure": {"cell": {"a": 11.22, "b": 4.34, "c": 7.831, "beta": 119.7}, "sites": [["Sr", "4i", 0.3611, 0, 0.2273], ["Ni", "4i", 0.3793, 0, 0.8034], ["In", "2a", 0, 0, 0], ["In", "4i", 0.1476, 0, 0.4449]], "relaxed_in": "r²SCAN", "starting_structure": "a calculated one from the Alexandria database"}, "ground_state": {"method": "r²SCAN", "program": "our DFT code", "energy_above_hull_meV_per_atom": 96, "magnetic_order": "none"}, "notes_on_the_results": {"notes": ["Within 1.5 eV of the Fermi level the density of states, per eV and atom and averaged over about 0.1 eV, is highest (3.75) at −1.45 eV. It stays above half of that from −1.68 to −1.12 eV, which reaches beyond those 1.5 eV. Within 1.5 eV of the Fermi level it is lowest (0.42) at +0.10 eV."]}, "run_times": {"this_property": ["Our DFT code, r²SCAN single point with density of states, 2 runs (7 atoms, 10×10×10 k-mesh, 17×17×17 k-mesh for the density of states): 77 to 82 s each on 16 vCPUs (AMD EPYC).", "Of these, the runs added for the analysis of the shells (methods run: r²SCAN) used 22 vCPU-minutes.", "Of these, the runs added for the analysis of the Fermi level (methods run: r²SCAN) used 21 vCPU-minutes.", "A calculation may also rest on runs that weren't added for it."]}}